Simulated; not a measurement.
{"formula": "Na3Sc3TeS8", "space_group": "R-3m", "property": "orbital make-up of the electronic states", "method": {"name": "r²SCAN, with Löwdin's projections of the states", "program": "our DFT code", "known_error": "In our tests on 61 crystals, our DFT code and VASP agreed within 0.05 eV on a centre and 1 point on a share nine times in ten, but another choice of orbitals often changes a share by 10 to 60% of itself, and typically moves a centre by 0.1 eV, or by 0.3 for an early metal's d and 0.7 for a metal's p."}, "notes": ["Our DFT code projects the states on free atoms' orbitals, made orthogonal by Löwdin's method, and our own script averages over energy, so counts and shares are approximate.", "A shell's centre is the mean energy of the middle 80% of its filled states, over all its element's atoms, and its marks are the means around their 10% and 90% points. Its count includes its share of the bonds, so a formally empty shell has one too.", "Energies are from the valence-band top, and states are counted down to −17 eV. A shell may have gaps between its marks, so its centre is a mean and needn't be a level. Weight in a distant band can pull a mark far out, and the centre too.", "The shares of the highest filled and the lowest empty state are means over any states that are degenerate with them. Those within 0.3 eV can differ, since a flatter band nearby can outweigh that state.", "The rest of the states lies in shells that aren't named, such as most elements' outer s, or in no orbital, as between the atoms. Most metals' empty p shells aren't projected on, so their neighbours' counts and shares take in part of that weight.", "The d shell of Sc is wide enough to take in part of the neighbours' states, so its weight in the filled states can be too high.", "These states are calculated without spin–orbit coupling, which would split Te 5p.", "The remaining notes are on the crystal's structure and ground state.", "The gap in r²SCAN is typically 20 to 30% too narrow, by our tests."], "structure": {"cell": {"a": 7.55, "c": 19.838}, "sites": [["Na", "9d", 0.5, 0, 0.5], ["Sc", "9e", 0.5, 0, 0], ["Te", "3a", 0, 0, 0], ["S", "6c", 0, 0, 0.2613], ["S", "18h", 0.1639, 0.8361, 0.5939]], "relaxed_in": "r²SCAN", "starting_structure": "a calculated one from the Alexandria database"}, "values": {"filled_shells": {"Sc 3d": {"electrons_per_atom": 1.6, "centre_eV": null, "lower_mark_eV": null, "upper_mark_eV": -1.3}, "Te 5s": {"electrons_per_atom": 1.9, "centre_eV": -11.03, "lower_mark_eV": -14.5, "upper_mark_eV": -1.1}, "Te 5p": {"electrons_per_atom": 2.9, "centre_eV": null, "lower_mark_eV": null, "upper_mark_eV": -3.6}, "S 3p": {"electrons_per_atom": 4.9, "centre_eV": -2.36, "lower_mark_eV": -4.3, "upper_mark_eV": -1.1}}, "shares_within_0.3_eV_of_the_valence_band_top_percent": {"S 3p": 71, "Te 5s": 15, "Sc 3d": 12, "Te 5p": 1, "the rest": 1}, "shares_within_0.3_eV_of_the_conduction_band_bottom_percent": {"Sc 3d": 70, "Te 5p": 11, "S 3p": 10, "the rest": 9}, "shares_of_the_highest_filled_state_percent": {"S 3p": 71, "Te 5s": 16, "Sc 3d": 12, "the rest": 1}, "shares_of_the_lowest_empty_state_percent": {"Sc 3d": 85, "S 3p": 6, "the rest": 9}}, "ground_state": {"method": "r²SCAN", "program": "our DFT code", "energy_above_hull_meV_per_atom": 13, "magnetic_order": "none"}, "notes_on_the_results": {"notes": ["Part of Sc 3d lies far down, among the s bands, which pull its lower mark down to −9.6 eV, and can pull its centre too, which comes out at −2.93 eV, so neither is given as a value.", "Part of Te 5p lies far down, among the s bands, which pull its lower mark down to −12.5 eV, and can pull its centre too, which comes out at −5.65 eV, so neither is given as a value."]}, "run_times": {"this_property": ["Our DFT code, r²SCAN single point with density of states (15 atoms, 4×4×4 k-mesh, 9×9×9 k-mesh for the density of states): 23 s on 16 vCPUs (Intel Xeon)."]}}